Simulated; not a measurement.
{"formula": "Pd2Pt5Al", "space_group": "I4/mmm", "property": "optical response and colour of a metal", "method": {"name": "r²SCAN", "program": "dft", "known_error": "In our tests on 21 metals, its reflectance near 633 nm missed the measured one by 4 percentage points in the median, but by 19 to 28 in copper, TiN and AuAl₂, and in an earlier test by 38 in VN."}, "notes": ["The spectrum is that of independent particles, without local fields or spin–orbit coupling. The free electrons' damping isn't calculated, but taken as 0.1 eV. The transitions between bands are smeared by 0.1 eV, and their lifetimes, which would smooth peaks and dips, are left out.", "A reflectance is a flat surface's at normal incidence, and the colour is that of its mirror reflection in daylight. They and ε are means over polarisations. The film is free-standing and has that mean ε, and the sunlight is AM1.5G. The sphere is far smaller than the wavelength, and a value for a range is a mean over photon energy.", "The lowest plasmon is taken as the first energy at which ε₁ rises through zero with an ε₂ under 2, or under 5 if that zero is sharp. The strongest peak of energy loss can lie far higher. Over 8 eV ε₁ often grazes zero, so the plasmon can be many eV wide, and another zero could have counted. Its energy hasn't been tested against measurement."], "caution": "The crystal's structure or ground state is in some doubt; see the notes after the results.", "values": {"unscreened_plasma_energy_of_free_electrons_eV": 4.56, "least_unscreened_plasma_energy_over_polarisations_eV": 2.59, "polarisation_of_plasmon_and_onset": "across c", "lowest_plasmon_eV": 21.88, "interband_onset_eV": null, "reflectance_percent": {"450 nm": 66, "550 nm": 71, "633 nm": 72, "650 nm": 72}, "permittivity_at_633_nm": {"ε1": -19, "ε2": 30}, "interband_ε2": {"0.5 eV": 96, "0.75 eV": 78, "1 eV": 76, "1.25 eV": 55, "1.5 eV": 42, "2 eV": 29, "3 eV": 12, "5 eV": 5.0}, "plasmonic_quality_−ε1/ε2_at_633_nm": 0.61, "colour_CIELAB": {"L*": 88, "a*": 0, "b*": 4, "C*": 4}, "sunlight_absorbed_by_an_opaque_piece_percent": 28, "daylight_through_a_10_nm_film_percent": 16, "width_of_hyperbolic_range_eV": 0.0, "absorption_of_a_small_sphere_in_water_um2_per_um3": {"400 to 700 nm": 12, "700 to 1350 nm": 2.7}, "mean_interband_ε2_from_800_to_2500_nm": 67}, "structure": {"cell": {"a": 3.916, "c": 15.545}, "sites": [["Pd", "4e", 0, 0, 0.2464], ["Pt", "2a", 0, 0, 0], ["Pt", "8g", 0, 0.5, 0.1205], ["Al", "2b", 0, 0, 0.5]], "relaxed_in": "r²SCAN", "starting_structure": "a guess, made by putting other elements into another crystal's structure, and relaxing or resizing it with learned potentials"}, "ground_state": {"method": "r²SCAN", "program": "dft", "energy_above_hull_meV_per_atom": 0, "magnetic_order": "none"}, "notes_on_the_results": {"notes": ["The free electrons' plasma energy is 4.56 eV (5.3 across c and 2.6 along c). The plasmon is given for light polarised across c, where the crystal conducts best. That polarisation's ε₁ first rises through zero at 5.98 eV, but with an ε₂ of 4.0 that is too damped to count as a plasmon. With such a loss a zero counts only if its width is under a fifth of its energy, and this one's width is 2.59 eV. The lowest zero that is sharp, or has little loss, is the plasmon at 21.88 eV.", "For light polarised across c, the ε₂ of the transitions between bands is already over 1 at 0.3 eV, the lowest energy that is looked at, so no onset is given. A clear window, in which it stays under 1 just above the plasmon, is looked for only where the plasmon lies under 5 eV.", "At 633 nm, depending on the polarisation, it reflects 71% across c and 74% along c, a contrast of 3 points.", "The absorption of a small sphere of it in water has no strong, clear peak between 0.5 and 5 eV, but rises to 98 μm² per μm³ by 5 eV. The sphere's plasmon needs ε₁ near −3.5 and a small ε₂.", "From 0.44 eV to 1.02 eV, ε₁ is negative for one polarisation and positive for another. But to count as hyperbolic it has to be larger in size than ε₂ in both, and no such range is 0.05 eV wide. Within that stretch it comes nearest at 0.68 eV, where ε is −49 + 86i across c and 31 + 88i along c.", "The remaining notes are on the crystal's structure and ground state.", "Learned potentials relaxed some other structures of this formula and put them higher, and DFT didn't calculate them, so one may still be lower."]}, "run_times": {"this_property": ["r²SCAN single point with independent-particle optics (8 atoms, 512 k-points, 138 bands, k·p interpolation between the k-points): 1.7 min on 4 vCPUs (AMD EPYC)."]}}